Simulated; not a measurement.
{"formula": "LuCo2CmO6", "space_group": "Pmc2_1", "property": "magnetic ground state among collinear orders", "method": {"name": "r²SCAN+U (U = 2.3 eV on Co)", "program": "dft", "known_error": "On oxides and halides with a U in our tests, it told rightly whether a magnet has a net moment or is an antiferromagnet in 158 of 184, missed measured ordered moments by 0.3 μB on average, and gave an order to 10 of 11 that really have none."}, "notes": ["The moments are spins alone, and a site's is that within a sphere whose radius is about 0.4 of its atom's shortest bond.", "The values with spin–orbit coupling rest on a further run, with no atom moved and the spins started along c. All the others leave it out.", "Nearly all the compounds of Cm from which the hull is built are copies of like elements' compounds, so a missing competing phase is likelier than usual.", "In our tests on oxides, the gap in r²SCAN with a U missed measured ones by 0.5 eV on average, and was about as often too wide as too narrow.", "With spin–orbit coupling a gap in r²SCAN+U is usually too narrow, so it needn't be nearer the real one than the gap without."], "caution": "Some of these results are doubtful; see the notes after them.", "values": {"magnetic_order": "antiferromagnetic", "kind_of_order_is_decided_in_this_method": true, "net_moment_μB_per_formula_unit": 0.0, "site_moments_μB": {"Cm": [6.32, -6.32]}, "with_spin_orbit": {"sizes_of_spin_moments_μB": {"Cm": 6.14}}, "without_it_on_the_same_k_points": {"sizes_of_spin_moments_μB": {"Cm": 6.32}}, "list_of_orders": [{"order": "the ground state's order (spins opposed in all of the Cm–Cm pairs at 3.66 Å, all at 3.86 Å, none at 5.19 Å and none at 7.45 Å)", "energy_meV_per_magnetic_atom": -7.4}, {"order": "spins opposed in all of the Cm–Cm pairs at 3.66 Å, all at 3.86 Å, none at 5.19 Å and all at 7.45 Å", "energy_meV_per_magnetic_atom": -7.4}, {"order": "spins opposed in all of the Cm–Cm pairs at 3.66 Å, none at 3.86 Å, all at 5.19 Å and none at 7.45 Å", "energy_meV_per_magnetic_atom": -3.4}, {"order": "spins opposed in all of the Cm–Cm pairs at 3.66 Å, none at 3.86 Å, all at 5.19 Å and all at 7.45 Å", "energy_meV_per_magnetic_atom": -3.2}, {"order": "parallel spins", "energy_meV_per_magnetic_atom": 0}]}, "structure": {"cell": {"a": 7.456, "b": 5.186, "c": 5.421}, "sites": [["Lu", "2a", 0, 0.2312, 0], ["Co", "4c", 0.2429, 0.2528, 0.4307], ["Cm", "2b", 0.5, 0.2642, 0.8712], ["O", "2a", 0, 0.3563, 0.3969], ["O", "2b", 0.5, 0.1706, 0.445], ["O", "4c", 0.1913, 0.0512, 0.7276], ["O", "4c", 0.2874, 0.4455, 0.1311]], "relaxed_in": "r²SCAN+U (U = 2.3 eV on Co)", "starting_structure": "a guess, made by putting other elements into another crystal's structure, with its cell estimated from like compounds, by learned potentials and a fit to DFT's volumes"}, "ground_state": {"method": "r²SCAN+U", "program": "dft", "energy_above_hull_meV_per_atom": 43}, "notes_on_the_results": {"notes": ["By their coarse meshes of k-points, the list's energies can be several meV off.", "Spins are opposed in all of the Cm–Cm pairs at 3.65 Å and in all at 3.85 Å. The spins form alternating (001) layers, 2.7 Å apart. The pairs that O bridges at over 140° are Cm–O–Cm at 5.19 Å (162°), all parallel.", "This is the lowest state found from 18 collinear starts. The list's distances and energies, per Cm, are from rougher runs with fewer k-points, on the structure relaxed from parallel spins. With the two compared states relaxed and with the full k-points, this state lies 9.0 meV per Cm below parallel spins. The list leaves out further states, from −1.8 up.", "A run that starts from free atoms' orbitals, with high parallel spins, ends instead in a metal. Before DFT's relaxation, which may have begun from a structure that a learned potential had relaxed, that lies 50 meV per atom above the lowest state that a search of the orbitals finds."]}}